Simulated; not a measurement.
{"formula": "BiF3", "space_group": "P-3c1", "property": "refractive index and optical absorption", "method": {"name": "r²SCAN with spin–orbit coupling, by independent particles, with the shift that would give HSE06's gap without the coupling, and without excitons, local fields or phonons", "program": "dft", "known_error": "In our tests it missed 15 measured gaps of compounds of Tl, Pb or Bi by 0.4 eV on average, mostly too low, and eight refractive indices were 4% too high."}, "notes": ["Each transition is smeared by 0.1 eV, which limits how well an onset is placed.", "The remaining notes are on the crystal's structure and ground state.", "Without spin–orbit coupling, the gap in r²SCAN of a compound of Pb, Bi or Po can be far wider than the real one, as it is in PbTe and Bi₂Te₃.", "With spin–orbit coupling a gap in r²SCAN is usually too narrow, so it needn't be nearer the real one than the gap without."], "caution": "The crystal's structure or ground state is in some doubt; see the notes after the results.", "values": {"refractive_index_at_long_wavelengths": 1.93, "electronic_permittivity": 3.72, "refractive_index_at_589_nm": 1.97, "refractive_index_at_589_nm_by_polarisation": {"across c": 1.97, "along c": 1.98}, "birefringence_at_long_wavelengths": 0.015, "birefringence_at_589_nm": 0.018, "abbe_number": 32, "onset_of_direct_absorption_at_1_per_μm_eV": 5.83, "onset_above_band_gap_eV": 0.11, "onset_of_direct_absorption_at_10_per_μm_eV": 5.83, "direct_absorption_at_589_nm_per_μm": 0, "efficiency_of_an_ideal_solar_cell_0.5_μm_thick_by_direct_absorption_percent": 0.0}, "measured": ["Measured on BiF3 (cubic, Fm-3m): refractive index 1.74 (at 589 nm).", "Measured on BiF3 (phase not stated): refractive index 1.74 (at 589 nm).", "Measured on BiF3 (phase not stated): refractive index 1.64 (at 10000 nm)."], "structure": {"cell": {"a": 7.042, "c": 7.173}, "sites": [["Bi", "6f", 0.3456, 0, 0.25], ["F", "2a", 0, 0, 0.25], ["F", "4d", "1/3", "2/3", 0.1811], ["F", "12g", 0.0644, 0.3749, 0.9203]], "relaxed_in": "r²SCAN", "starting_structure": "a calculated one from the Materials Cloud three-dimensional crystals database, as copied in the data set Massive Atomic Diversity"}, "ground_state": {"method": "r²SCAN", "program": "dft", "energy_above_hull_meV_per_atom": 11, "magnetic_order": "none"}, "notes_on_the_results": {"notes": ["Every transition is moved up by 0.92 eV, which without the coupling would make the least direct gap 6.91 eV, as in HSE06. The coupling narrows r²SCAN's least direct gap by 1.08 eV, to 4.91 eV, which the shift makes 5.83 eV. It narrows r²SCAN's band gap by 1.13 eV, and the same change turns the 6.86 eV in HSE06 into 5.72 eV.", "Up to 13 eV, the mean ε₂, smoothed, has peaks of 6.5 at 6.1 eV, 3.9 at 7.6 eV, 5.6 at 8.6 eV and 5.6 at 9.9 eV.", "Without the coupling, by the same functional and shift, absorption would reach 1 per μm at 6.91 eV, which is 0.05 eV above its band gap of 6.86 eV; the index at 589 nm would be 1.91; the Abbe number would be 41.7; a film's efficiency would be 0.0%.", "The remaining notes are on the crystal's structure and ground state.", "The crystal lies 11 meV per atom above another structure of this formula, in space group Pnma."]}, "run_times": {"this_property": ["r²SCAN single point (24 atoms, 48 k-points): 19 s on 4 vCPUs (Intel Xeon).", "HSE06 single point with band energies (24 atoms, 18 k-points, bands at 6 k-points): 28 s on 16 vCPUs (AMD EPYC).", "r²SCAN+SOC single point with band energies (24 atoms, 48 k-points, with a search for the band edges over many further k-points): 19 s on 16 vCPUs (AMD EPYC).", "r²SCAN+SOC single point with independent-particle optics (24 atoms, 5×5×5 k-mesh, 15×15×15 k-mesh for the optics, 146 empty bands): 73 min on 32 vCPUs (AMD EPYC).", "r²SCAN single point with independent-particle optics (24 atoms, 5×5×5 k-mesh, 15×15×15 k-mesh for the optics, 73 empty bands): 3.1 min on 16 vCPUs (AMD EPYC).", "r²SCAN single point with independent-particle optics (24 atoms, 4×4×4 k-mesh, 73 empty bands): 25 min on 4 vCPUs (Intel Xeon).", "Together these used 42 vCPU-hours."]}}